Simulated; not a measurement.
{"formula": "TlAgMg2F6", "space_group": "Fm-3m", "property": "spin–orbit splittings at the band edges", "method": {"name": "r²SCAN with spin–orbit coupling", "program": "dft", "known_error": "In our tests on 11 semiconductors with no atom heavier than tellurium, r²SCAN's split-off energies were typically 5% under the measured ones (in Carrier and Wei, arXiv:cond-mat/0403409), while its gaps are usually too narrow, and its spin splittings have had only one test against measurement (Sakano et al., arXiv:1205.3005)."}, "notes": ["The bands, and so the gap, were made self-consistent with spin–orbit coupling, with no atom moved.", "The crystal has an inversion, which with time reversal keeps every level twofold, so no band's spins are split.", "The remaining notes are on the crystal's structure and ground state.", "r²SCAN puts Cu's and Ag's filled d levels too high, so such a compound's gap is typically 1 to 2 eV too narrow, and can close."], "values": {"r²SCAN_gap_without_the_coupling_eV": 3.11, "r²SCAN_gap_with_the_coupling_eV": 3.1, "valence_top_at": "X", "conduction_bottom_at": "Γ", "valence_spin_splitting_meV": 0, "valence_spin_splitting_coefficient_α_eV_Å": 0, "conduction_spin_splitting_meV": 0, "conduction_spin_splitting_coefficient_α_eV_Å": 0}, "structure": {"cell": {"a": 7.997}, "sites": [["Tl", "4a", 0, 0, 0], ["Ag", "4b", 0.5, 0.5, 0.5], ["Mg", "8c", 0.25, 0.25, 0.25], ["F", "24d", 0, 0.25, 0.25]], "relaxed_in": "r²SCAN", "starting_structure": "a calculated one, made by putting other elements into a structure from the Materials Project or the Crystallography Open Database and relaxing it with the learned potential PET-OMat"}, "ground_state": {"method": "r²SCAN", "program": "dft", "energy_above_hull_meV_per_atom": 19, "magnetic_order": "none"}, "notes_on_the_results": {"notes": ["Without the coupling, neither edge is a threefold level that lies clear of the other bands, so no split-off energy is given."]}, "run_times": {"this_property": ["r²SCAN+SOC single point with band energies (10 atoms, 4×4×4 k-mesh, with a search for the band edges over many further k-points): 7 s on 16 vCPUs (Intel Xeon)."]}}